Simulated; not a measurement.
{"material": "amorphous Si₅₁B₂₇Ca₂₂ oxide", "nominal_atomic_percent": {"B": 10.21, "Ca": 8.32, "O": 62.19, "Si": 19.28}, "how_its_cells_were_made": "The learned potential PET-MAD-S 1.6 cooled 6 melts of about 98 atoms (starting temperature 3900 to 4300 K) at 110 to 120 K/ps, with its pressure corrected to DFT's, to 45% of their starting temperature, and then to 300 K in a few ps. VASP, in r²SCAN+rVV10 without spin, then relaxed each glass's atoms and volume at 0 K. Springs kept the hot anions from pairing. So fast a quench leaves more disorder than a real glass has, and the composition may really crystallise or unmix.", "caution": "Some of these results are doubtful; see the notes after them.", "cell": "Number 1 of 6. One cell's values scatter about the glass's.", "atoms_in_the_cell": {"B": 10, "Ca": 8, "O": 61, "Si": 19}, "structure": {"method": "A learned potential's quench, last relaxed in r²SCAN+rVV10 by our DFT code.", "cubic_cell_side_angstrom": 10.992, "positions_angstrom": {"B": [[2.81, 2.7, 0.96], [10.55, 7.06, 7.65], [9.64, 10.87, 4.27], [1.16, 3.03, 2.81], [0.31, 6.98, 4.34], [7.08, 9.64, 8.28], [0.19, 10.52, 0.25], [5.4, 6.76, 1.03], [8.62, 4.16, 0.98], [3.73, 1.82, 9.86]], "Ca": [[6.2, 4.88, 2.58], [3.5, 8.19, 3.32], [8.37, 6.21, 6.05], [9.43, 3.8, 7.8], [2.19, 6.02, 7.47], [5.19, 6.03, 9.31], [3.87, 0.56, 2.29], [3.28, 2.53, 7.11]], "O": [[1.47, 10.88, 10.92], [1.15, 4.38, 2.57], [10.86, 10.34, 1.55], [3.94, 0.26, 6.3], [6.4, 0.59, 2.38], [10.56, 10.44, 7.66], [10.23, 10.27, 10.27], [5.36, 4.3, 5.07], [7.84, 4.0, 6.07], [1.48, 7.21, 3.96], [9.17, 3.51, 10.81], [2.67, 2.04, 9.13], [3.64, 4.74, 3.2], [9.97, 7.84, 1.74], [4.12, 9.55, 1.65], [1.61, 9.8, 6.01], [10.15, 6.73, 4.78], [10.77, 2.79, 6.4], [5.35, 7.04, 2.34], [4.26, 6.98, 7.48], [6.18, 10.81, 4.9], [4.59, 8.89, 5.62], [8.87, 7.38, 10.4], [9.79, 9.61, 3.76], [3.61, 1.79, 0.32], [9.55, 1.53, 9.16], [6.57, 2.33, 4.33], [7.34, 2.79, 9.12], [8.25, 9.85, 1.64], [1.88, 1.42, 5.56], [8.12, 10.46, 8.6], [4.9, 4.02, 8.41], [2.96, 4.02, 0.76], [0.37, 2.48, 3.73], [5.65, 5.53, 0.53], [2.61, 6.1, 9.66], [2.97, 10.52, 3.92], [1.79, 8.39, 10.75], [0.66, 7.9, 7.46], [2.46, 6.48, 1.37], [10.7, 5.75, 7.62], [7.96, 1.11, 0.25], [6.51, 7.15, 5.87], [7.02, 8.36, 8.76], [2.07, 2.22, 2.06], [10.58, 0.43, 5.05], [5.16, 7.75, 0.01], [5.93, 2.3, 6.89], [2.81, 4.39, 5.86], [5.03, 1.62, 9.38], [0.25, 6.32, 10.95], [9.34, 7.72, 7.82], [6.09, 10.14, 7.47], [7.74, 3.58, 1.75], [7.69, 5.8, 8.51], [1.96, 9.88, 8.52], [8.53, 0.62, 3.96], [6.18, 10.23, 0.12], [3.9, 9.91, 10.09], [9.07, 5.45, 1.22], [4.07, 6.56, 4.94]], "Si": [[0.3, 1.88, 5.25], [1.82, 6.77, 10.84], [4.98, 7.35, 6.11], [2.57, 10.93, 5.38], [6.5, 3.27, 5.68], [2.54, 5.0, 2.0], [5.25, 10.28, 6.12], [8.2, 7.23, 8.93], [8.44, 2.21, 10.19], [9.7, 9.37, 2.16], [3.88, 4.97, 4.84], [0.88, 9.52, 7.4], [7.23, 10.95, 1.09], [6.96, 0.83, 3.92], [9.79, 6.72, 0.57], [4.85, 9.31, 0.27], [2.3, 9.76, 10.07], [9.64, 10.9, 8.9], [5.83, 2.75, 8.51]]}}, "density": {"method": "The volume that VASP's r²SCAN+rVV10 gave after the learned potential's quench.", "known_error": "It was 4% from the measured density (root mean square) in 45 oxide glasses and dense films.", "g_per_cm3": 2.42}, "thermal_conductivity": {"method": "Calculated by the harmonic theory of Allen and Feldman, in r²SCAN+rVV10 without spin, by our plane-wave PAW DFT code. That relaxed the cell's atoms again at its volume, to 0.003 eV/Å, and found its force constants by perturbation theory, at 500 eV and Γ. They were interpolated to 4×4×4 wavevectors, with the long-ranged forces of the Born charges. A mode's diffusivity sums its couplings to the others by the heat flux, and we gave that sum's delta function a Gaussian's standard deviation of 1.5 meV, which is four spacings of the lower half of the modes. The modes have Bose–Einstein statistics, and the structure is frozen at every temperature. Anharmonicity, the long free paths of sound waves, any electrons' heat and a film's interfaces are left out.", "known_error": "It usually reads low, and it failed its check on films. For about 55 bulk oxide glasses at room temperature, it gave a median 0.8 of the measured value, and 0.65 to 1.1 for eight in ten. About a quarter of those were measured as diffusivities, which we multiplied by our own heat capacities. For 19 oxide and nitride films the median was 0.8 too, but that range was 0.5 to 1.6, and it predicted the changes between one laboratory's films no better than assuming none. In–Zn and In–Ga–Zn oxides read 0.45 to 0.75, and no oxide of Hf or Zr could be checked. Other temperatures are nearly unchecked, and the cold values can be much lower still, as Si₃N₄'s was at 100 K.", "cautions": ["Some of these results are doubtful; see the notes after them."], "at_300_k_w_per_m_k": 0.734, "along_x_y_and_z_at_300_k_w_per_m_k": [0.733, 0.697, 0.771], "by_temperature_w_per_m_k": {"100 K": 0.399, "150 K": 0.531, "200 K": 0.621, "250 K": 0.686, "300 K": 0.734, "400 K": 0.8, "500 K": 0.842, "600 K": 0.87}, "notes_on_the_results": {"cautions": ["In this cell, some interpolated modes away from Γ are imaginary, and are left out."]}}, "dielectric_response": {"method": "Perturbation theory in r²SCAN+rVV10 by our DFT code, on a shifted 2×2×2 mesh, with the ions' part from the harmonic modes at Γ. One soft mode can dominate that part in a cell.", "known_error": "These weren't themselves checked against measurements. In 356 oxide cells both constants were a median 2% above those of a method in VASP, whose static constant erred by about 25% against measured oxides. That one was 1.6 to 1.8 times too high for five of nine films with much La or Zr, and only 0.4 to 0.6 of the four highest measured constants, those of Nb₂O₅, SrTa₂O₆, LaLuO₃ and a bismuth borate.", "electronic_dielectric_constant": 2.4, "static_dielectric_constant": 6.14, "mean_born_charges_e": {"B": 2.08, "Ca": 2.35, "O": -1.65, "Si": 3.23}}, "notes_on_the_results": {"caution": ["In this cell, as last relaxed in r²SCAN+rVV10 by our DFT code, boron has only two neighbours within 2 Å at 1 of 10 sites. The learned potential's fast quench often leaves such atoms, which a real glass needn't have. In r²SCAN+rVV10, cells with them typically have a harmonic mode at 1,800 to 2,100 cm⁻¹, which cells without them lack."]}, "run_times": ["r²SCAN+rVV10 relaxation, perturbation theory with a field and Allen–Feldman sums in our DFT code (98 atoms): 332 s on 16 vCPUs (AMD EPYC)."]}